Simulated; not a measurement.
{"series": "Core levels after a step on bare Pt(111): SiMe₃L dissociates at its bond to L", "what_changes": "the ligand L", "about": "These values are gathered from the members' own records, and the series may have further members that aren't given here. A pair of members is compared in the methods that have both. The methods disagree on it if two put it in opposite orders, each by more than any stated margin, and it's otherwise too close to tell if one is within that margin. Signs are counted likewise. A percentage is null where the mean size is within the margin. Agreement between methods doesn't show that they're right.", "quantities": [{"quantity": "Si 2p3/2 binding energy from the Fermi level, in eV", "methods_and_checks": ["Plane-wave PAW DFT in VASP 6.6.1, as the difference of total energies with and without a core hole, corrected on a surface for the hole's periodic images. Each functional takes the same structure, which r²SCAN+rVV10 in our DFT code relaxed, mostly from a learned potential's proposal. Each element's binding energies are tied to one measured line, so the functionals' agreement on their size shows little, and it's their changes between members that test them. The runs have a frozen core, and on our test molecules r²SCAN's 2p shifts of Al, Si, P and S were on average 6 to 7% larger than all-electron PySCF's, by up to 0.6 eV, and some metals' were off by as large a share or more. A small shift whose initial- and final-state parts nearly cancel can be off by a larger one. A member with unlike atoms of an element gives the sort that its note names. Unless the quantity names an element, that atom can be of another element from one member to the next, as the one that binds comes first. Outside metals each face has its own zero, its vacuum level, so a change of binding energy between faces includes that of their potentials, and spectra wouldn't show it as it stands. Members can differ in their site and coverage, and their own records have the known errors."], "members": [{"member": "H", "note": "2p3/2 of Si in C3H9Si, bonded to 3 C, and to Pt of the surface; its own record has a doubt; its sort is unchecked against measurements", "r²SCAN": 98.99, "RPBE": 99.06, "PBEsol": 99.05}, {"member": "NMe₂", "note": "2p3/2 of Si in C3H9Si, bonded to 3 C, and to Pt of the surface; its own record has a doubt; its sort is unchecked against measurements", "r²SCAN": 99.18, "RPBE": 99.24, "PBEsol": 99.23}], "agreement": {"margin": 0.1, "all methods": {"on_each_member's_sign": {"agree": 2, "disagree": 0}, "on_each_pair's_order": {"agree": 1, "disagree": 0}}, "RPBE against r²SCAN": {"on_each_member's_sign": {"agree": 2, "disagree": 0}, "on_each_pair's_order": {"agree": 1, "disagree": 0}, "mean_difference": 0.065, "mean_absolute_difference_as_percent_of_the_mean_size": 0.1, "mean_absolute_difference_in_changes_between_members_as_percent_of_their_mean_size": 5.3}, "PBEsol against r²SCAN": {"on_each_member's_sign": {"agree": 2, "disagree": 0}, "on_each_pair's_order": {"agree": 1, "disagree": 0}, "mean_difference": 0.055, "mean_absolute_difference_as_percent_of_the_mean_size": 0.1, "mean_absolute_difference_in_changes_between_members_as_percent_of_their_mean_size": 5.3}}}, {"quantity": "C 1s binding energy from the Fermi level, in eV", "methods_and_checks": ["Plane-wave PAW DFT in VASP 6.6.1, as the difference of total energies with and without a core hole, corrected on a surface for the hole's periodic images. Each functional takes the same structure, which r²SCAN+rVV10 in our DFT code relaxed, mostly from a learned potential's proposal. Each element's binding energies are tied to one measured line, so the functionals' agreement on their size shows little, and it's their changes between members that test them. The runs have a frozen core, and on our test molecules r²SCAN's 2p shifts of Al, Si, P and S were on average 6 to 7% larger than all-electron PySCF's, by up to 0.6 eV, and some metals' were off by as large a share or more. A small shift whose initial- and final-state parts nearly cancel can be off by a larger one. A member with unlike atoms of an element gives the sort that its note names. Unless the quantity names an element, that atom can be of another element from one member to the next, as the one that binds comes first. Outside metals each face has its own zero, its vacuum level, so a change of binding energy between faces includes that of their potentials, and spectra wouldn't show it as it stands. Members can differ in their site and coverage, and their own records have the known errors."], "members": [{"member": "H", "note": "1s of C in C3H9Si, bonded to 3 H and Si; its own record has a doubt; its sort is unchecked against measurements", "r²SCAN": 282.88, "RPBE": 282.98, "PBEsol": 282.89}, {"member": "NMe₂", "note": "1s of C in C2H6N, bonded to 3 H and N; its own record has a doubt; its sort is unchecked against measurements", "r²SCAN": 284.77, "RPBE": 284.8, "PBEsol": 284.75}], "agreement": {"margin": 0.1, "all methods": {"on_each_member's_sign": {"agree": 2, "disagree": 0}, "on_each_pair's_order": {"agree": 1, "disagree": 0}}, "RPBE against r²SCAN": {"on_each_member's_sign": {"agree": 2, "disagree": 0}, "on_each_pair's_order": {"agree": 1, "disagree": 0}, "mean_difference": 0.065, "mean_absolute_difference_as_percent_of_the_mean_size": 0.0, "mean_absolute_difference_in_changes_between_members_as_percent_of_their_mean_size": 3.7}, "PBEsol against r²SCAN": {"on_each_member's_sign": {"agree": 2, "disagree": 0}, "on_each_pair's_order": {"agree": 1, "disagree": 0}, "mean_difference": -0.005, "mean_absolute_difference_as_percent_of_the_mean_size": 0.0, "mean_absolute_difference_in_changes_between_members_as_percent_of_their_mean_size": 1.6}}}, {"quantity": "shift from the substrate's own line, of a surface atom that the species has changed, in eV", "methods_and_checks": ["Plane-wave PAW DFT in VASP 6.6.1, as the difference of total energies with and without a core hole, corrected on a surface for the hole's periodic images. Each functional takes the same structure, which r²SCAN+rVV10 in our DFT code relaxed, mostly from a learned potential's proposal. Each element's binding energies are tied to one measured line, so the functionals' agreement on their size shows little, and it's their changes between members that test them. The runs have a frozen core, and on our test molecules r²SCAN's 2p shifts of Al, Si, P and S were on average 6 to 7% larger than all-electron PySCF's, by up to 0.6 eV, and some metals' were off by as large a share or more. A small shift whose initial- and final-state parts nearly cancel can be off by a larger one. A member with unlike atoms of an element gives the sort that its note names. Unless the quantity names an element, that atom can be of another element from one member to the next, as the one that binds comes first. Outside metals each face has its own zero, its vacuum level, so a change of binding energy between faces includes that of their potentials, and spectra wouldn't show it as it stands. Members can differ in their site and coverage, and their own records have the known errors."], "members": [{"member": "H", "note": "4f7/2 of surface Pt bonded to 9 Pt, and to Si of the species; its own record has a doubt; its sort is unchecked against measurements", "r²SCAN": 0.33, "RPBE": 0.26, "PBEsol": 0.21}, {"member": "NMe₂", "note": "4f7/2 of surface Pt bonded to 9 Pt, and to N of the species; its own record has a doubt; its sort is unchecked against measurements", "r²SCAN": 0.28, "RPBE": 0.21, "PBEsol": 0.21}], "agreement": {"margin": 0.1, "all methods": {"on_each_member's_sign": {"agree": 2, "disagree": 0}, "on_each_pair's_order": {"agree": 0, "disagree": 0, "too_close_to_tell": 1}}, "RPBE against r²SCAN": {"on_each_member's_sign": {"agree": 2, "disagree": 0}, "on_each_pair's_order": {"agree": 0, "disagree": 0, "too_close_to_tell": 1}, "mean_difference": -0.07, "mean_absolute_difference_as_percent_of_the_mean_size": 23.0, "mean_absolute_difference_in_changes_between_members_as_percent_of_their_mean_size": null}, "PBEsol against r²SCAN": {"on_each_member's_sign": {"agree": 2, "disagree": 0}, "on_each_pair's_order": {"agree": 0, "disagree": 0, "too_close_to_tell": 1}, "mean_difference": -0.095, "mean_absolute_difference_as_percent_of_the_mean_size": 31.1, "mean_absolute_difference_in_changes_between_members_as_percent_of_their_mean_size": null}}}]}